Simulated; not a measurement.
{"material": "amorphous Si₈₂Y₁₈ oxide", "nominal_atomic_percent": {"O": 65.64, "Si": 28.18, "Y": 6.19}, "how_its_cells_were_made": "The learned potential PET-MAD-S 1.6 cooled 6 melts of about 99 atoms (starting temperature 4100 to 4400 K) at 90 to 96 K/ps, with its pressure corrected to DFT's, to 45% of their starting temperature, and then to 300 K in a few ps. VASP, in r²SCAN+rVV10 without spin, then relaxed each glass's atoms and volume at 0 K. Springs kept the hot anions from pairing. So fast a quench leaves more disorder than a real glass has, and the composition may really crystallise or unmix.", "cell": "Number 5 of 6. One cell's values scatter about the glass's.", "atoms_in_the_cell": {"O": 65, "Si": 28, "Y": 6}, "structure": {"method": "A learned potential's quench, last relaxed in r²SCAN+rVV10 by our DFT code.", "cubic_cell_side_angstrom": 11.126, "positions_angstrom": {"O": [[10.96, 5.53, 2.21], [7.92, 3.37, 6.53], [1.64, 10.47, 0.38], [1.8, 0.48, 7.94], [8.25, 6.73, 9.41], [10.77, 8.0, 2.89], [2.65, 4.61, 1.82], [7.0, 10.87, 3.42], [3.05, 0.65, 2.38], [2.35, 6.51, 8.26], [1.03, 1.0, 5.43], [5.76, 5.91, 3.4], [0.26, 9.43, 9.41], [3.54, 7.32, 3.73], [4.73, 1.56, 7.5], [3.46, 4.92, 4.33], [7.61, 4.0, 4.11], [0.31, 7.46, 6.59], [4.62, 3.19, 2.72], [9.19, 3.58, 1.71], [8.8, 1.96, 10.88], [5.16, 10.38, 1.03], [2.55, 9.23, 5.28], [0.64, 10.6, 2.8], [8.7, 4.22, 8.92], [6.12, 8.95, 10.5], [0.53, 3.55, 0.67], [9.13, 8.8, 8.08], [9.11, 0.93, 2.13], [10.0, 6.25, 4.64], [4.2, 8.41, 7.48], [1.09, 4.12, 8.67], [10.63, 10.69, 7.19], [7.2, 8.42, 4.66], [1.17, 7.89, 0.18], [2.29, 5.25, 10.65], [4.46, 7.56, 0.92], [6.61, 8.57, 2.13], [2.89, 2.61, 11.0], [4.3, 10.92, 9.7], [9.41, 10.06, 3.58], [9.32, 10.91, 9.57], [6.13, 1.96, 5.1], [2.68, 9.18, 2.49], [4.87, 9.66, 3.87], [3.6, 4.08, 8.69], [8.46, 6.33, 2.7], [1.86, 3.29, 6.29], [5.26, 5.96, 8.15], [6.23, 3.6, 8.63], [6.93, 2.26, 1.75], [6.83, 0.38, 10.37], [3.65, 1.78, 5.1], [10.81, 4.78, 6.55], [10.91, 2.21, 7.4], [6.8, 7.83, 7.41], [5.2, 6.64, 5.72], [1.94, 2.92, 3.66], [8.6, 1.47, 4.65], [8.89, 6.52, 6.81], [8.0, 1.67, 8.4], [4.93, 3.9, 6.39], [7.24, 4.95, 0.01], [9.85, 5.33, 10.96], [10.35, 9.57, 0.88]], "Si": [[2.11, 3.85, 0.42], [2.07, 2.19, 5.1], [2.04, 10.64, 1.97], [6.47, 9.28, 3.58], [10.45, 6.32, 6.22], [7.73, 3.22, 8.13], [10.01, 6.57, 3.03], [2.33, 5.14, 9.0], [3.22, 3.82, 3.15], [8.56, 0.3, 3.52], [0.56, 3.63, 7.23], [0.55, 0.8, 7.0], [10.55, 9.58, 2.52], [4.86, 2.26, 6.1], [0.55, 9.32, 11.04], [8.22, 0.92, 9.8], [7.61, 2.72, 5.07], [3.37, 8.95, 3.99], [10.1, 9.96, 8.55], [8.43, 5.29, 10.14], [8.25, 7.48, 8.0], [5.27, 7.31, 7.26], [5.56, 8.7, 0.91], [10.41, 4.48, 1.08], [8.48, 2.15, 1.31], [5.01, 4.39, 7.94], [5.57, 10.51, 10.51], [4.5, 6.15, 4.34]], "Y": [[7.57, 6.31, 4.78], [5.1, 1.05, 2.75], [6.79, 4.52, 2.05], [2.54, 6.97, 1.42], [3.29, 1.52, 9.11], [2.07, 8.53, 7.34]]}}, "density": {"method": "The volume that VASP's r²SCAN+rVV10 gave after the learned potential's quench.", "known_error": "It was 4% from the measured density (root mean square) in 45 oxide glasses and dense films.", "g_per_cm3": 2.84}, "thermal_conductivity": {"method": "Calculated by the harmonic theory of Allen and Feldman, in r²SCAN+rVV10 without spin, by our plane-wave PAW DFT code. That relaxed the cell's atoms again at its volume, to 0.003 eV/Å, and found its force constants by perturbation theory, at 500 eV and Γ. They were interpolated to 4×4×4 wavevectors, with the long-ranged forces of the Born charges. A mode's diffusivity sums its couplings to the others by the heat flux, and we gave that sum's delta function a Gaussian's standard deviation of 1.4 meV, which is four spacings of the lower half of the modes. The modes have Bose–Einstein statistics, and the structure is frozen at every temperature. Anharmonicity, the long free paths of sound waves, any electrons' heat and a film's interfaces are left out.", "known_error": "It usually reads low, and it failed its check on films. For about 55 bulk oxide glasses at room temperature, it gave a median 0.8 of the measured value, and 0.65 to 1.1 for eight in ten. About a quarter of those were measured as diffusivities, which we multiplied by our own heat capacities. For 19 oxide and nitride films the median was 0.8 too, but that range was 0.5 to 1.6, and it predicted the changes between one laboratory's films no better than assuming none. In–Zn and In–Ga–Zn oxides read 0.45 to 0.75, and no oxide of Hf or Zr could be checked. Other temperatures are nearly unchecked, and the cold values can be much lower still, as Si₃N₄'s was at 100 K.", "at_300_k_w_per_m_k": 0.756, "along_x_y_and_z_at_300_k_w_per_m_k": [0.735, 0.736, 0.797], "by_temperature_w_per_m_k": {"100 K": 0.376, "150 K": 0.522, "200 K": 0.625, "250 K": 0.699, "300 K": 0.756, "400 K": 0.835, "500 K": 0.885, "600 K": 0.918}}, "dielectric_response": {"method": "Perturbation theory in r²SCAN+rVV10 by our DFT code, on a shifted 2×2×2 mesh, with the ions' part from the harmonic modes at Γ. One soft mode can dominate that part in a cell.", "known_error": "These weren't themselves checked against measurements. In 356 oxide cells both constants were a median 2% above those of a method in VASP, whose static constant erred by about 25% against measured oxides. That one was 1.6 to 1.8 times too high for five of nine films with much La or Zr, and only 0.4 to 0.6 of the four highest measured constants, those of Nb₂O₅, SrTa₂O₆, LaLuO₃ and a bismuth borate.", "electronic_dielectric_constant": 2.48, "static_dielectric_constant": 5.82, "mean_born_charges_e": {"O": -1.71, "Si": 3.2, "Y": 3.56}}, "run_times": ["r²SCAN+rVV10 relaxation, perturbation theory with a field and Allen–Feldman sums in our DFT code (99 atoms): 310 s on 16 vCPUs (AMD EPYC)."]}